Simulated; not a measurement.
{"formula": "Sc2Cu7", "space_group": "R-3m", "property": "electric field gradients and quadrupole couplings", "method": {"name": "r²SCAN", "program": "dft", "known_error": "In our tests on 74 crystals, 83 quadrupole couplings of various elements lay typically 10% from the measured ones, and within 25% four times in five, though small ones can be far off."}, "notes": ["The gradients are for atoms at rest. Vzz is the tensor's principal value of largest size. A coupling is the size of eQVzz/h, for the isotope's tabulated quadrupole moment Q (Stone, IAEA, INDC(NDS)-0833, 2021). A site's number counts its element's sites in the structure's order."], "caution": "Some of these results are doubtful; see the notes after them.", "values": {"sites": {"Sc1": {"Vzz_1e21_V_per_m2": 0.26, "asymmetry": 0.0, "isotope": "45Sc", "quadrupole_coupling_size_MHz": 1.38, "highest_NQR_line_MHz": 0.296}, "Sc2": {"Vzz_1e21_V_per_m2": 2.64, "asymmetry": 0.0, "isotope": "45Sc", "quadrupole_coupling_size_MHz": 14.0, "highest_NQR_line_MHz": 3.01}, "Cu1": {"Vzz_1e21_V_per_m2": -3.96, "asymmetry": 0.0, "Vzz_axis": "along c", "isotope": "63Cu", "quadrupole_coupling_size_MHz": 21.1, "highest_NQR_line_MHz": 10.5}, "Cu2": {"Vzz_1e21_V_per_m2": -3.27, "asymmetry": 0.0, "Vzz_axis": "along c", "isotope": "63Cu", "quadrupole_coupling_size_MHz": 17.4, "highest_NQR_line_MHz": 8.69}, "Cu3": {"Vzz_1e21_V_per_m2": -3.48, "asymmetry": 0.0, "Vzz_axis": "along c", "isotope": "63Cu", "quadrupole_coupling_size_MHz": 18.5, "highest_NQR_line_MHz": 9.24}, "Cu4": {"Vzz_1e21_V_per_m2": 4.38, "asymmetry": 0.52, "Vzz_axis": "at right angles to c", "isotope": "63Cu", "quadrupole_coupling_size_MHz": 23.3, "highest_NQR_line_MHz": 12.2}, "Cu5": {"Vzz_1e21_V_per_m2": 4.64, "asymmetry": 0.73, "Vzz_axis": "at right angles to c", "isotope": "63Cu", "quadrupole_coupling_size_MHz": 24.7, "highest_NQR_line_MHz": 13.4}}}, "structure": {"cell": {"a": 4.893, "c": 36.422}, "sites": [["Sc", "6c", 0, 0, 0.3515], ["Sc", "6c", 0, 0, 0.449], ["Cu", "3a", 0, 0, 0], ["Cu", "6c", 0, 0, 0.1111], ["Cu", "6c", 0, 0, 0.2223], ["Cu", "9d", 0.5, 0, 0.5], ["Cu", "18h", 0.1653, 0.8347, 0.7222]], "relaxed_in": "r²SCAN", "starting_structure": "a calculated one from the Alexandria database"}, "ground_state": {"method": "r²SCAN", "program": "dft", "energy_above_hull_meV_per_atom": 45, "magnetic_order": "none"}, "notes_on_the_results": {"notes": ["By Löwdin's projections, Cu1's d orbitals hold 9.72 electrons, and dxy + dx²−y² − (dxz + dyz)/2 − dz² is −0.02, with z along the axis of Vzz; Cu4's d orbitals hold 9.76 electrons, and dxy + dx²−y² − (dxz + dyz)/2 − dz² is 0.00, with z along the axis of Vzz; Cu5's d orbitals hold 9.74 electrons, and dxy + dx²−y² − (dxz + dyz)/2 − dz² is +0.01, with z along the axis of Vzz. These counts move charge from anions to cations, so they compare only between sites with like neighbours, and to about 0.03 electron. A positive imbalance makes Vzz more positive, but uneven p orbitals, which aren't counted, often outweigh it.", "At Sc1 and Sc2, a coarser mesh of k-points may change the gradient by up to a quarter, or by 0.04 × 10²¹ V/m² where it is small.", "The remaining notes are on the crystal's structure and ground state.", "The crystal lies 45 meV per atom above another structure of this formula, one from our own calculations in space group C2/m."]}, "run_times": {"this_property": ["r²SCAN single point with electric field gradients, 2 runs (18 atoms): 29 s (432 k-points) and 41 s (784 k-points) on 16 vCPUs (Intel Xeon).", "r²SCAN single point (18 atoms, 432 k-points): 32 s on 16 vCPUs (Intel Xeon).", "Together these used 27 vCPU-minutes."]}}